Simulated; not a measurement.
{"defect": "C in place of O", "place": "2.2 Å from the electrode's outer plane at interface 1", "stack": "monoclinic HfO₂(010) between TiN(001) electrodes", "series": ["C in place of O, in a stack of monoclinic HfO₂(010) between TiN(001) electrodes, by its depth", "Impurities in place of O at interface 1, in a stack of monoclinic HfO₂(010) between TiN(001) electrodes, by the element", "C in place of O at the interface, for monoclinic HfO₂ between electrodes, by the electrode"], "model": "The clean cell has 288 atoms and an area of 107 Å², with sides of 10.6 and 10.7 Å. It repeats the electrode and the oxide with no vacuum, so it's a shorted capacitor with two interfaces, whose outer planes of metal are 21.5 Å apart. The electrode is 5 atomic planes of rock-salt TiN(001). It's strained by +2.5% and −3.0% in the plane, to fit the oxide, which has r²SCAN's lattice. The oxide has its exact formula, with no further oxygen for the electrode. From interface 1 to 2, its planes of 8 cations have 12, 12, 16, 16, 16, 16, 13 and 11 O atoms before, between and after them. The electrode has drawn O outwards, so that the oxide's outer layers are rebuilt and have O vacancies of their own. The learned potential PET-MAD annealed its faces from 2200 K, with springs that kept the electrode whole and the layers from mixing. r²SCAN took the lowest of 3 such stacks, tried 14 local disturbances on it (none of the last round lowered it by over 0.06 eV), and relaxed its atoms and period. It is one model, and a real interface has many structures. ", "method": "Plane-wave PAW DFT, with waves that fade out about a cutoff of 510 eV and end at 561, a shifted 2×2×1 k-mesh and 0.2 eV of Gaussian smearing, extrapolated to none. The meta-GGA r²SCAN relaxed all the atoms. The screened hybrid HSE06, the meta-GGA LAK and the GGA PBEsol are single points on its structures. Each functional's last run had a search for lower electronic states, and a free spin unless a note says otherwise. A hybrid gives the oxide the widest gap of these, and is the least suited to the metal. The learned potential PET-MAD relaxed 27 starts at this site. r²SCAN relaxed 3 of the resulting forms. Before r²SCAN's lowest form was chosen, another learned potential relaxed 64 distortions of the best so far, and r²SCAN relaxed 2 of the new forms that it gave. The lattice is the clean stack's. Every formation energy includes r²SCAN's step to a 4×4×1 mesh, which is +0.01 eV. The oxide's band edges are its bulk's in the same functional, lined up by the potential at its inner atoms. The cell is neutral, so any charge on the defect comes from the electrodes, whose Fermi level sets it. Every value is for this cell's 9.4 × 10¹³ defects per cm², with no correction to a lone defect. Inside the oxide that density favours smaller charges, lowers a positive defect's levels and raises a negative one's. No value has vibrations or temperature.", "known_errors": "Against 10 measured barriers for electrons, in stacks with stoichiometric interfaces, HSE06 was 1.34 eV off on average (42% of their size), mostly too low. That failed our check, as it did no better between like cases than predicting no change. Against 8 measured barriers for electrons, in stacks with oxidised interfaces, HSE06 was 0.80 eV off on average (25% of their size), mostly too low. That failed our check, as it did no better between like cases than predicting no change. A defect's shift of the barrier had the measured sign in 9 of 9 cases in HSE06, as a median over sites, though 7 of those medians were under 0.1 eV. No formation energy or size of a shift was checked. Where this model's barriers differ from a real gate's, a defect inside the oxide can take another charge there, and its energy differs by about its charge times that. In r²SCAN, doubling the cell's area (at one k-point) lowered the formation energies of charged defects inside the oxide by 0.07 to 0.21 eV in HfO₂ (four cases, averaging 3.5% of their mean size) and by 0.4 to 0.5 eV in SiO₂ (three, 23%). It moved two in amorphous Al₂O₃ by −0.1 and +0.7 eV, the second of which had rebuilt the small cell's glass, and two at an interface by up to 0.06 eV. A harder search, from other random starts, agreed within 0.02 eV in 22 of 23 sampled cases, and lowered one O vacancy in a glass by 1.4 eV (23%). Both used only PET-MAD. Further starts from another learned potential lowered 5 of 50 cases by over 0.1 eV, by a median of 0.4 eV (19%) and up to 4.8, and the method says whether this case had those. No search annealed, so a lower form can still be missed, above all in a glass.", "notes": ["In r²SCAN Hf130 has left its site, 2.3 Å from the electrode's outer plane at interface 1, for a place 2.6 Å away and 2.4 Å from the electrode's outer plane at interface 1. O137 also moved by over 1.7 Å. So the values are of the defect together with that rearrangement.", "In r²SCAN the bonding also changed over 5 Å from the defect (Hf131–O149, Hf153–O174, O149–Hf157 and Hf153–O169), which is particular to this model, and the bands' shifts include that dipole. Atoms there moved by up to 1.4 Å, so in another cell the energy could differ by half an eV or more.", "The clean oxide has filled states of its own in its gap, 0.6 eV under the Fermi level in r²SCAN."], "conventions": "A formation energy exchanges atoms with graphite and O₂ molecules. A solid element has its r²SCAN structure and no spin. Edges and peaks count from the Fermi level, and the near atoms' places from the defect, with z rising through the oxide from interface 1 to 2. The barrier runs from the Fermi level to the oxide's conduction edge. The bands' shift fades towards a far electrode because the two are shorted. The barrier's shift follows that of the bands back to the nearer interface, and a positive one raises the electrode's effective work function. A peak is one in the density of Kohn–Sham states on the oxide's atoms near the defect, between −5 and +2.8 eV, and isn't a charge transition level. An orbital of both spins that lay wholly on those atoms would count as two states.", "the_site_in_the_clean_stack_in_r²SCAN": [{"atom": "O126", "bonds_angstrom": ["Hf 1.97", "Hf 2.06", "Ti 2.10", "Hf 2.78"], "bader_charge": -1.33}], "agreement_of_the_functionals": {"formation_energy": "the same sign in all, with a spread of 0.27 eV, or 6% of its mean size", "shift_of_the_barrier": "the same sign in all, with a spread of 0.02 eV, or 15% of its mean size"}, "relaxed_structure": {"r²SCAN": {"bonds_angstrom": {"C289": {"Ti105": 2.03, "Hf129": 2.06, "Hf134": 2.07, "Hf136": 2.44}}, "new_bonds_between_host_atoms_angstrom": {"N108–Hf130": 2.26, "O123–Hf130": 2.26, "Hf130–O139": 2.12, "Hf130–O145": 2.09, "Hf131–O149": 2.2, "Hf133–O137": 2.13, "Hf135–O148": 2.63, "O137–Hf157": 2.05, "O138–Hf153": 2.02, "O140–Hf158": 2.12, "Hf153–O174": 2.41}, "broken_bonds_angstrom": {"N107–Hf130": 3.7, "O121–Hf130": 4.72, "Hf129–O145": 2.9, "Hf130–O142": 3.26, "Hf130–O146": 4.56, "O137–Hf154": 3.29, "O149–Hf157": 3.37, "Hf153–O169": 3.18}, "largest_move_of_a_host_atom_angstrom": {"within 5 Å": 2.61, "beyond": 1.35}, "near_atoms_angstrom": {"C289": [0.0, 0.0, 0.0], "Ti105": [0.09, 0.09, -2.03], "Hf129": [1.95, -0.36, 0.53], "Hf134": [-2.02, 0.43, 0.1], "Hf136": [-0.44, -2.32, 0.6], "O141": [0.74, -1.25, 2.16], "O146": [-2.23, -1.57, -0.16], "N106": [-2.01, 0.52, -2.1], "O123": [1.8, -2.36, -0.06], "N102": [-0.26, -2.05, -2.14], "N101": [2.11, -0.34, -2.1], "O122": [2.58, 1.71, -0.07], "N98": [0.37, 2.18, -2.23], "O138": [-2.1, 0.69, 2.24], "O127": [-1.86, 2.71, -0.09], "Ti118": [-2.33, -1.67, -2.18], "O140": [-1.76, -2.16, 2.29]}}}, "other_minima_without_the_electronic_search": {"r²SCAN": [{"eV_higher": 0.23, "bonded_to": "three Hf and one Ti"}, {"eV_higher": 0.69, "bonded_to": "three Hf and one Ti"}]}, "electrons": {"HSE06": {"oxide_edges_nearest_the_defect_in_the_clean_stack_eV": {"valence": -4.67}, "those_edges_as_the_layer_of_defects_shifts_them_eV": {"valence": -4.55, "conduction": 1.13}, "peaks_that_it_adds_in_that_gap": [{"eV": -3.09, "state": "filled", "states_on_the_near_atoms": 1.3, "mostly_on": ["C289", "Hf129", "Hf134"]}, {"eV": -2.62, "state": "filled", "states_on_the_near_atoms": 2.7, "mostly_on": ["C289"]}, {"eV": 1.02, "state": "empty", "states_on_the_near_atoms": 0.8, "mostly_on": ["Hf129", "C289", "Hf134"]}], "bader_electrons_gained_by_the_electrode": -0.78, "bader_charges": {"C289": -1.85, "Ti105": 1.96, "Hf129": 2.5, "Hf134": 2.51, "Hf136": 2.66}, "their_changes_from_the_clean_stack": {"Ti105": 0.02, "Hf129": -0.25, "Hf134": -0.18, "Hf136": -0.11}, "spin_on_the_near_atoms_muB": 0.0, "shift_of_the_oxide's_bands_eV_by_distance_from_that_interface": {"5 Å": 0.06, "8 Å": 0.11, "11 Å": 0.06, "14 Å": 0.05, "17 Å": 0.03}}, "LAK": {"oxide_edges_nearest_the_defect_in_the_clean_stack_eV": {"valence": -3.98}, "those_edges_as_the_layer_of_defects_shifts_them_eV": {"valence": -3.85, "conduction": 0.96}, "peaks_that_it_adds_in_that_gap": [{"eV": -2.64, "state": "filled", "states_on_the_near_atoms": 1.2, "mostly_on": ["C289", "Hf129", "Hf134"]}, {"eV": -2.22, "state": "filled", "states_on_the_near_atoms": 2.7, "mostly_on": ["C289"]}, {"eV": 0.8, "state": "empty", "states_on_the_near_atoms": 0.7, "mostly_on": ["Hf129", "C289", "Hf134"]}], "bader_electrons_gained_by_the_electrode": -0.81, "bader_charges": {"C289": -1.9, "Ti105": 1.97, "Hf129": 2.52, "Hf134": 2.54, "Hf136": 2.67}, "their_changes_from_the_clean_stack": {"Ti105": 0.02, "Hf129": -0.24, "Hf134": -0.17, "Hf136": -0.1}, "spin_on_the_near_atoms_muB": 0.0, "shift_of_the_oxide's_bands_eV_by_distance_from_that_interface": {"5 Å": 0.05, "8 Å": 0.1, "11 Å": 0.06, "14 Å": 0.05, "17 Å": 0.03}}, "r²SCAN": {"oxide_edges_nearest_the_defect_in_the_clean_stack_eV": {"valence": -3.81}, "those_edges_as_the_layer_of_defects_shifts_them_eV": {"valence": -3.7, "conduction": 0.89}, "peaks_that_it_adds_in_that_gap": [{"eV": -2.1, "state": "filled", "states_on_the_near_atoms": 2.8, "mostly_on": ["C289"]}, {"eV": 0.8, "state": "empty", "states_on_the_near_atoms": 0.7, "mostly_on": ["C289", "Hf129", "Hf134", "O138"]}], "bader_electrons_gained_by_the_electrode": -0.76, "bader_charges": {"C289": -1.81, "Ti105": 1.9, "Hf129": 2.46, "Hf134": 2.47, "Hf136": 2.62}, "their_changes_from_the_clean_stack": {"Ti105": 0.02, "Hf129": -0.25, "Hf134": -0.18, "Hf136": -0.11}, "spin_on_the_near_atoms_muB": 0.0, "shift_of_the_oxide's_bands_eV_by_distance_from_that_interface": {"5 Å": 0.04, "8 Å": 0.09, "11 Å": 0.06, "14 Å": 0.05, "17 Å": 0.03}}, "PBEsol": {"oxide_edges_nearest_the_defect_in_the_clean_stack_eV": {"valence": -3.33}, "those_edges_as_the_layer_of_defects_shifts_them_eV": {"valence": -3.24, "conduction": 0.74}, "peaks_that_it_adds_in_that_gap": [{"eV": -1.93, "state": "filled", "states_on_the_near_atoms": 3.7, "mostly_on": ["C289"]}], "bader_electrons_gained_by_the_electrode": -0.69, "bader_charges": {"C289": -1.68, "Ti105": 1.79, "Hf129": 2.34, "Hf134": 2.35, "Hf136": 2.5}, "their_changes_from_the_clean_stack": {"Ti105": 0.01, "Hf129": -0.25, "Hf134": -0.18, "Hf136": -0.11}, "spin_on_the_near_atoms_muB": 0.0, "shift_of_the_oxide's_bands_eV_by_distance_from_that_interface": {"5 Å": 0.04, "8 Å": 0.08, "11 Å": 0.05, "14 Å": 0.04, "17 Å": 0.02}}}, "run_times": ["search of the defect's forms with the learned potential PET-MAD (288 atoms): 703 s on 16 vCPUs (AMD EPYC).", "relaxation with r²SCAN, 7 runs (288 atoms): 193 to 884 s each on 16 vCPUs (AMD EPYC, Intel Xeon).", "single point with r²SCAN, 4 runs (288 atoms): 341 to 1,291 s each on 32 vCPUs (AMD EPYC).", "relaxations with a learned potential, and not DFT (288 atoms): 7 s on one shared H100.", "single point with HSE06, 2 runs (288 atoms): 215 to 243 s each on one H200.", "single point with LAK, 2 runs (288 atoms): 1,003 to 1,076 s each on 32 vCPUs (AMD EPYC, Intel Xeon).", "single point with PBEsol, 2 runs (288 atoms): 452 to 924 s each on 32 vCPUs (AMD EPYC, Intel Xeon)."]}